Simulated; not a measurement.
{"formula": "Sc2O3", "space_group": "Ia-3", "property": "the elastic constants, and the bulk, shear and Young's moduli", "method": {"name": "small strains, starting from the crystal as relaxed in LDA", "program": "our DFT code", "run_in": "LDA", "as_run": ["Our DFT code strained the relaxed crystal, in LDA."], "in_general": "The cell is strained slightly along each independent direction, its atoms are relaxed, and the elastic constants are read from the stresses, in the ground state's own method and magnetic order. The moduli are Hill's means for a dense polycrystal at 0 K. They say how a perfect crystal gives at first, and nothing of when it yields or breaks. Our DFT code, VASP or ABINIT gives the forces and stresses, and our own scripts fit the constants to them. Outside our DFT code they also relax the atoms, and they correct VASP's stress for its cutoff."}, "notes": ["Our DFT code strained the relaxed crystal, in LDA."], "structure": {"cell": {"a": 9.695}, "sites": [["Sc", "8a", 0, 0, 0], ["Sc", "24d", 0.2863, 0, 0.25], ["O", "48e", 0.0956, 0.1416, 0.631]], "relaxed_in": "LDA", "starting_structure": "a measured one from the Crystallography Open Database"}, "values": {"bulk_modulus_in_GPa": 194, "shear_modulus_in_GPa": 88, "Young's_modulus_in_GPa": 228}, "notes_on_the_results": {"notes": ["Elastic constants in GPa (atoms relaxed under strains of about 1%): C₁₁ = 298, C₁₂ = 141, C₄₄ = 94.5.", "A polycrystal, by Hill's mean: bulk modulus 194 GPa, shear modulus 87.6 GPa, Young's modulus 228 GPa, Poisson's ratio 0.30."]}, "run_times": {"this_calculation": ["Our DFT code, LDA relaxation in a fixed cell for the elastic constants, 3 runs (40 atoms, 4×4×4 k-mesh): from 4 s (1 step) to 48 s (5 steps) on 16 vCPUs (AMD EPYC), summing to 83 s."]}}